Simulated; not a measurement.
{"formula": "MnUF6·3H2O", "space_group": "C2/c", "property": "relaxed structure and formation energy", "method": {"name": "r²SCAN+U (U = 1.7 eV on Mn and 1 eV on uranium)", "program": "dft", "known_error": "On oxides and halides of Ce and uranium in our tests, it missed measured formation enthalpies by 0.04 eV per atom on average."}, "notes": ["The values with spin–orbit coupling rest on a further run, with no atom moved and the spins started along c. All the others leave it out.", "The hull is built from a list of measured and predicted phases of these elements, in the same method. Most of those were relaxed by a learned potential and then loosely by DFT, which in a few left the potential's cell as it was.", "The energies of the metals with a U, and of O₂, F₂ and Cl₂, each have a shift that is fitted to measured formation enthalpies.", "In our tests on fluorides of Cr and Co, the method favoured the metal's higher valence by about 0.2 eV per metal atom, which bears on the energy above the hull.", "The formation energy leaves out zero-point energy, which matters with so much hydrogen.", "A label such as O1 counts that element's sites, in the structure's order.", "Our list of phases has no other structure of this formula, so none was compared.", "The moments on uranium are the spins alone, without the orbital moment, which opposes the spin and is usually as large or larger. The real moments on uranium, and their order, may be quite different, or they may vanish.", "Uranium has no stable isotope, so this crystal is radioactive.", "The formation energy isn't corrected for spin–orbit coupling.", "In our tests on five chlorides and bromides, the gap in r²SCAN with a U was up to 1.5 eV too narrow. We have tested no fluoride, whose gap may be several eV too narrow.", "With spin–orbit coupling a gap in r²SCAN+U is usually too narrow, so it needn't be nearer the real one than the gap without.", "r²SCAN+U can choose the wrong magnetic order, or give one to a crystal that really has none."], "caution": "Some of these results are doubtful; see the notes after them.", "structure": {"cell": {"a": 12.261, "b": 6.976, "c": 8.084, "beta": 92.8}, "sites": [["Mn", "4c", 0.25, 0.25, 0], ["U", "4e", 0, 0.0205, 0.25], ["O", "4e", 0, 0.3804, 0.25], ["O", "8f", 0.1763, 0.4715, 0.5735], ["H", "8f", 0.056, 0.4594, 0.2024], ["H", "8f", 0.1394, 0.3669, 0.5135], ["H", "8f", 0.227, 0.4091, 0.6538], ["F", "8f", 0.0716, 0.1299, 0.5057], ["F", "8f", 0.1148, 0.2124, 0.8368], ["F", "8f", 0.1703, 0.1442, 0.2048]], "relaxed_in": "r²SCAN+U (U = 1.7 eV on Mn and 1 eV on uranium)", "before_relaxation": {"source": "a measured one from the Crystallography Open Database", "space_group": "C2/c", "cell": {"a": 12.366, "b": 6.975, "c": 8.081, "beta": 93.2}, "sites": [["Mn", "4c", 0.25, 0.25, 0], ["U", "4e", 0, 0.0186, 0.25], ["O", "4e", 0, 0.3893, 0.25], ["O", "8f", 0.1833, 0.468, 0.5607], ["H", "8f", 0.055, 0.466, 0.224], ["H", "8f", 0.14, 0.394, 0.525], ["H", "8f", 0.215, 0.42, 0.643], ["F", "8f", 0.0661, 0.1343, 0.5048], ["F", "8f", 0.1165, 0.2123, 0.8323], ["F", "8f", 0.1646, 0.1481, 0.2]]}}, "values": {"formation_energy_eV_per_atom": -2.298, "energy_above_hull_meV_per_atom": 0, "band_gap_eV": 1.9, "gap_is_direct": true, "least_direct_gap_eV": 1.9, "density_g_per_cm3": 4.43, "volume_Å3_per_atom": 10.16, "magnetic_order": "ferromagnetic", "kind_of_order_is_decided_in_this_method": true, "net_moment_μB_per_formula_unit": 7.0, "band_gap_with_spin_orbit_eV": 1.77, "dimensions_of_bonding": 3, "is_polar": false, "nearest_neighbours_Å": {"O–H": 0.97, "H–F": 1.7, "Mn–F": 2.08, "U–F": 2.24}, "neighbours": {"Mn": "4 F (2 at 2.08 and 2 at 2.10 Å) and 2 O at 2.24 Å [MnF₄O₂ octahedron, angles 83 to 97°]", "U": "8 F at 2.24 to 2.44 Å and 1 O at 2.51 Å", "O1": "2 H at 0.97 Å (111° apart) and 1 U at 2.51 Å", "O2": "2 H at 0.98 Å (105° apart) and 1 Mn at 2.24 Å", "H1": "1 O at 0.97 Å, facing 1 O at 1.91 Å (O–H···O 160°)", "H2": "1 O at 0.98 Å, facing 1 F at 1.85 Å (O–H···F 152°)", "H3": "1 O at 0.98 Å, facing 1 F at 1.70 Å (O–H···F 166°)", "F1": "1 H at 1.85 Å (bonded to another atom) and 2 U at 2.33 and 2.44 Å (U–F–U 116°)", "F2": "1 Mn at 2.08 Å and 1 U at 2.24 Å", "F3": "1 H at 1.70 Å (bonded to another atom), 1 Mn at 2.10 Å and 1 U at 2.30 Å"}, "lowest_mixture_of_other_formulas": [{"formula": "MnF2·4H2O", "space_group": "Pca2_1", "share_of_atoms": 0.588, "formation_energy_eV_per_atom": -1.468, "structure_is_by_analogy": true}, {"formula": "U3F12·H2O", "space_group": "Cm", "share_of_atoms": 0.353, "formation_energy_eV_per_atom": -3.54, "structure_is_from": "the Materials Project"}, {"formula": "MnF2", "space_group": "P4_2/mnm", "share_of_atoms": 0.059, "formation_energy_eV_per_atom": -2.953, "structure_is_from": "the Materials Project"}], "energy_above_that_mixture_meV_per_atom": -11}, "measured": ["Measured at 294 K: a = 12.366 Å, b = 6.975 Å, c = 8.081 Å and β = 93.20° (Felder et al., Inorganic Chemistry Frontiers, 2017; COD 4349608). The relaxed volume is 0.8% smaller. In the measured cell, the relaxed fractional coordinates put every atom but H within 0.15 Å of its measured place, and every H within 0.22 Å. A measured place of H is often rough, above all where it was found with X-rays, which hardly see H and put it too near the atom that it is bonded to.", "Measured: density 4.41 g/cm³ (monoclinic).", "Measured: density 4.398 g/cm³ (monoclinic, X-ray density from lattice constants, X-ray diffraction).", "Measured: volume 10.23 Å³/atom (294 K, diffraction)."], "notes_on_the_results": {"notes": ["DFT reaches this structure both by itself and after a learned potential has taken the relaxation's first steps. No distortion of lower symmetry was looked for, except any that an order of spins or orbitals brings, so the crystal may be unstable against one.", "Through its 2 O and 4 F, Mn shares corners with 4 U. Through its 1 O and 8 F, U shares edges with 2 U, and corners with 4 Mn.", "The formation energy is relative to Mn's fitted energy, uranium's fitted energy, O₂'s fitted energy, H₂ molecules and F₂'s fitted energy.", "The relaxed crystal is itself among the listed phases, and the Materials Project or the COD lists a sample in its space group.", "Occupations of the d and f shells' natural orbitals, out of 1 for each spin, with U = 1.7 eV on Mn and 1 eV on uranium: Mn, majority 1.00 × 3, 0.99 × 2 and minority 0.07 × 2, 0.02 × 3; U, majority 0.99 × 2, 0.07 × 2, 0.06 × 2, 0.05 and minority 0.06, 0.05 × 4, 0.03, 0.02. These 5f orbitals are found without spin–orbit coupling, which would mix them, so the real states are combinations of them.", "The electrons with a U may settle in several states, and this is the lowest that a search found in this cell.", "The band gap is direct, at Γ. Both edges of the gap belong to the majority spin. The valence bands are as high at a point near k = (0, 0.48, 0), to within 0.01 eV. The conduction bands are as low at the zone-boundary point k = (0.5, 0.5, −0.5), to within 0.01 eV. Here k is in the reciprocal axes of the conventional cell."]}, "run_times": {"relaxation_and_ground_state": ["The learned potential PET-OMat, first guess at the structure, which DFT may not use (34 atoms): 13 s on 4 vCPUs (Intel Xeon).", "r²SCAN+U single point, 21 runs (spin-polarised): from 15 s (34 atoms, 36 k-points, light settings) to 5.9 min (68 atoms, 96 k-points) on 16 vCPUs (AMD EPYC), summing to 20 min.", "r²SCAN+U single point (136 atoms, 48 k-points, spin-polarised): 5.6 min on 32 vCPUs (AMD EPYC).", "r²SCAN+U single point, 2 runs (34 atoms, 18 k-points, spin-polarised, light settings): 25 to 27 s each on 4 vCPUs (AMD EPYC).", "r²SCAN+U search for the lowest filling of the orbitals, 3 runs (34 atoms, 9 k-points, spin-polarised, light settings): 20 to 44 s each on 4 vCPUs (AMD EPYC), summing to 1.8 min.", "r²SCAN+U relaxation, 2 runs (34 atoms, spin-polarised): 2.1 min (36 k-points, 8 steps) and 2.8 min (18 k-points, 9 steps) on 16 vCPUs (AMD EPYC).", "r²SCAN+U single point with band energies, 3 runs (34 atoms, spin-polarised): from 23 s (18 k-points, bands at 14 k-points) to 2.8 min (192 k-points, bands at 52 k-points) on 16 vCPUs, summing to 5.2 min.", "r²SCAN+U+SOC single point with band energies, 2 runs (34 atoms, 18 k-points): 2.5 min (bands at 14 k-points) and 21 min (with a search for the band edges over many further k-points) on 16 vCPUs (AMD EPYC).", "Together these used 18 vCPU-hours."]}}